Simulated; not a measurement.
{"formula": "CeZnPO", "space_group": "R-3m", "property": "quasiparticle band gap", "method": {"name": "G₀W₀ from HSE06, without phonons or spin–orbit coupling", "program": "VASP 6.6.1", "known_error": "In our one test on a compound of trivalent cerium, Ce₂O₃, G₀W₀ lay 0.8 eV under the measured optical gap from r²SCAN, and 0.2 above it from HSE06."}, "notes": ["Whether the gap is direct is judged in the zone of the magnetic cell, which is twice as large as the crystal's primitive cell and folds its bands.", "VASP gives the quasiparticle levels, in the ground state's magnetic order, and our own scripts extrapolate them in k-points and basis and interpolate them between k-points.", "The remaining notes are on the crystal's structure and ground state.", "r²SCAN leaves the 4f electron of trivalent Ce at the Fermi level, which can make an insulator a metal. A partly filled 4f shell has several states in r²SCAN, and a calculation can end in one that is up to 0.1 eV per atom above the lowest.", "r²SCAN can choose the wrong magnetic order, or give one to a crystal that really has none."], "values": {"band_gap_eV": 1.69, "gap_type": "indirect, but nearly direct", "least_direct_gap_eV": 1.77, "numerical_error_eV": 0.18, "band_gap_with_spin_orbit_eV": null, "band_gap_in_HSE06_eV": 2.06, "quasiparticle_weight_at_valence_top": 0.69, "quasiparticle_weight_at_conduction_bottom": 0.8}, "structure": {"cell": {"a": 3.99, "c": 31.245}, "sites": [["Ce", "6c", 0, 0, 0.1185], ["Zn", "6c", 0, 0, 0.304], ["P", "6c", 0, 0, 0.3849], ["O", "6c", 0, 0, 0.1949]], "relaxed_in": "r²SCAN", "starting_structure": "a calculated one from the Materials Project"}, "ground_state": {"method": "r²SCAN", "program": "our DFT code", "energy_above_hull_meV_per_atom": 0, "band_gap_eV": 0.54, "magnetic_order": "antiferromagnetic"}, "notes_on_the_results": {"notes": ["By their charge within the atoms' spheres, at the nearest k-points that were calculated, the states at the top are 94% Ce f, and those at the bottom 18% Zn s and 12% P s. At the bottom, most of the charge lies between the spheres. At the k-points that were calculated, the lowest empty level with 35% or more of its charge in d orbitals lies 1.79 eV above the bottom. It has 37% in them, with most on Ce. In HSE06 that margin is 1.56 eV. The bands are mixed, so counting d levels from another share moves G₀W₀'s margin, to 4.07 eV from 50%. In these runs HSE06's own gap is 2.06 eV, and these two states lie 2.63 eV apart in it. The electrons' permittivity ε∞, in the RPA on HSE06's orbitals, is 6.8 on the finest mesh, and 7.2 on the one before. The quasiparticles' weights Z are 0.69 at the top and 0.80 at the bottom.", "Convergence: meshes of 8, 16 and 25 k-points, with the screening and the empty bands cut off at 100 eV, put the two edge states 1.77 eV apart. Extrapolating the mesh changes that by +0.02 eV, and extrapolating the basis by −0.10 eV. These steps are numerical, and only their sum is G₀W₀'s gap. The basis's effect was found by G₀W₀ from r²SCAN+U on a coarse mesh, in the chemical cell with parallel spins, with cutoffs of up to 380 eV, and carried to these states by a fit on their orbitals. The gap's numerical error is about ±0.18 eV, mostly from the basis.", "Spin–orbit coupling isn't added, since that is set up here only for d shells."]}, "run_times": {"this_property": ["Our DFT code, r²SCAN single point with band energies (16 atoms, 169 k-points, bands at 6 k-points, spin-polarised): 26 s on 16 vCPUs (AMD EPYC).", "Our DFT code, HSE06 single point with band energies (16 atoms, 49 k-points, bands at 5 k-points, spin-polarised): 7.6 min on 16 vCPUs (AMD EPYC)."]}}